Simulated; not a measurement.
{"formula": "Ba2CaTeO6", "space_group": "Fm-3m", "property": "band gap", "method": {"name": "HSE06, without phonons or spin–orbit coupling, but for the values that name the coupling", "program": "dft"}, "notes": ["The change that spin–orbit coupling makes to the gap is from HSE06 made self-consistent with it."], "structure": {"cell": {"a": 8.41}, "sites": [["Ba", "8c", 0.25, 0.25, 0.25], ["Ca", "4a", 0, 0, 0], ["Te", "4b", 0.5, 0.5, 0.5], ["O", "24e", 0.2705, 0, 0]], "relaxed_in": "r²SCAN", "starting_structure": "a calculated one from the Open Quantum Materials Database"}, "values": {"band_gap_eV": 5.22, "gap_type": "direct", "valence_top_at": "Γ", "conduction_bottom_at": "Γ", "least_direct_gap_eV": 5.22, "band_gap_with_spin_orbit_eV": 5.22, "least_direct_gap_with_spin_orbit_eV": 5.22}, "ground_state": {"method": "r²SCAN", "program": "dft", "energy_above_hull_meV_per_atom": 0, "band_gap_eV": 4.17, "band_gap_with_spin_orbit_eV": 4.18, "magnetic_order": "none"}, "notes_on_the_results": {"notes": ["The remaining notes are on the crystal's structure and ground state.", "The crystal's relaxation began in space group C2/m with 10 atoms in the primitive cell, and ended within 0.03 Å of the higher symmetry of space group Fm-3m."], "on_the_method": {"known_error": "In our tests on crystals other than halides to which it gave 4 to 6 eV, HSE06 missed 14 measured band gaps by 0.4 eV on average, nearly always too narrow, and 28 edges of absorption by as much, either way."}}, "run_times": {"this_property": ["HSE06 single point with band energies (10 atoms, 48 k-points, bands at 4 k-points): 17 s on 16 vCPUs (AMD EPYC).", "HSE06 single point (10 atoms, 3×3×3 k-mesh): 8 s on 16 vCPUs (AMD EPYC).", "HSE06+SOC single point (10 atoms, 3×3×3 k-mesh): 31 s on 16 vCPUs (AMD EPYC).", "Together these used 15 vCPU-minutes."]}}